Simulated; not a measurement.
{"material": "amorphous SiO₂/largely crystalline HfO₂ with an oxide layer of 50% W and 50% Zr", "family": "dipole layers between amorphous silica and largely crystalline hafnia", "design": {"dopant": "W", "codopant": "Zr", "share": 50}, "added_cations_1e14_per_cm2": {"W": 3.63, "Zr": 3.63}, "method": "Learned potentials made this structure. NEP89 quenched the two films, and PET-MAD relaxed them, and then, with every mass set to 25 u, melted the middle of the stack at 5000 K, held it at 3200 K for 4.5 ps, cooled it to 1400 K in 9 ps and then to 100 K, and relaxed it. r²SCAN at 500 eV (PAW, Γ point, dipole correction) then relaxed it for up to 12 steps, towards 0.12 eV/Å. Atoms tagged 0 stayed where the potentials put them, and those tagged 2 moved as one body. The undoped stacks' and crystalline oxides' values were calculated beforehand in the DFT code, with the same PAW files. A threshold shift is the vacuum step of a blank, which is the same stack with a layer of HfO₂, less this stack's.", "check_against_measurements": "This method missed its check: for six elements, differences between mean shifts were 0.32 V off, where 0.25 was allowed and predicting no change gives 0.44. That supports a large change's direction, and not its size. The other quantities are unchecked. No measured shift was compared for W. No measured shift was compared for Zr.", "limits": "There is no silicon channel, gate metal or fixed charge, and the layer was put at the interface by hand. The potentials have no explicit long-range electrostatics. PET-MAD's energies favour large dipoles more than r²SCAN's do, so it probably exaggerates differences between layers. The slab's free faces can set its gap. The melt's height is fixed by an assumed volume for each oxide, which the added thickness mostly repeats.", "note": "This is one small glass. Its step scatters from glass to glass by 0.6 to 1.2 V, depending on the layer, so only the mean of many is a prediction. A state's shares are as the DFT code divides it among the atoms, and another division would give other shares.", "zero_of_the_shifts": "The blank only adds HfO₂ to HfO₂, which should shift nothing, yet its vacuum step lies 0.26 ± 0.05 V from that of the stack with no layer, for an unknown cause. So the zero of these shifts is unsure by about that much, and those from the blank were mostly more negative than the measured ones. This layer's mean shift is negative from the blank and positive from the stack with no layer, so the calculation doesn't show which way it moves a threshold.", "threshold_shift_of_all_cells_V": {"mean": -0.053, "standard_error": 0.065, "cells": 128, "mean_from_the_stack_with_no_layer": 0.211}, "r2SCAN": {"vacuum_step_hafnia_less_silica_eV": -1.888, "slab_gap_eV": 3.489, "highest_filled_state_shares": {"Si": 0.03, "O": 0.96, "Hf": 0.01, "W": 0.0, "Zr": 0.0}, "lowest_empty_state_shares": {"Si": 0.01, "O": 0.38, "Hf": 0.04, "W": 0.51, "Zr": 0.05}, "threshold_shift_V": 0.483, "largest_force_left_eV_per_angstrom": 0.09, "dopants": {"W": {"effective_coordination_number": 4.39, "oxygen_bond_angstrom": 1.824, "share_of_its_oxygens_on_Si": 0.05, "share_of_its_oxygens_on_Hf": 0.58}, "Zr": {"effective_coordination_number": 4.79, "oxygen_bond_angstrom": 2.053, "share_of_its_oxygens_on_Si": 0.06, "share_of_its_oxygens_on_Hf": 0.47}}, "Si_O_Si_bridges": 46, "oxygens_on_one_Si": 4, "O_O_bonds": 0}, "structure_from_the_learned_potentials": {"cell_angstrom": [10.5, 10.5, 30.0], "elements": "Si O Si O O Si Si O Si O O O O Si O Si O O O O Si O Si O O Si Si Si O O O O Si O O Si O O O Si O O O Si O Si O O O O O O O Si Si O O O O O O O Si Si Si O Si O O Si O O O Hf O O O Hf Hf O Hf O O O O O O O O O O Hf O O O Hf O O O Hf O O O O O Hf O O O Hf O Hf O Hf Hf O Hf O O O O O Hf Hf O Hf Hf O O O Hf O Hf Hf O O Hf O O O Hf O Hf Hf O W O O W O O Zr O O O O O O O O O O Zr Zr O W W O O Zr O O", "tags": "0000110001101111111110100001111010101101010011010100110011100000000011001221112122121221222111111121221122212212212212111222111122122112212221111111111111111111111111111111", "positions_angstrom": [[4.75, 7.036, 8.674], [2.42, 5.132, 5.928], [0.911, 1.338, 6.193], [9.968, 1.146, 5.424], [8.118, 0.665, 12.035], [7.336, 5.66, 9.398], [4.015, 5.354, 6.306], [6.361, 6.863, 8.884], [9.177, 10.267, 5.857], [10.354, 8.322, 9.933], [5.286, 1.075, 11.838], [8.077, 5.046, 8.026], [1.914, 3.688, 12.599], [3.968, 0.808, 10.901], [6.36, 4.769, 10.362], [0.308, 8.382, 11.496], [2.775, 5.026, 10.492], [9.061, 5.103, 12.992], [4.438, 0.919, 9.352], [2.285, 8.671, 9.212], [1.589, 4.677, 9.446], [4.184, 5.686, 7.914], [3.069, 8.441, 10.609], [8.884, 2.545, 8.139], [4.571, 6.675, 5.517], [6.017, 2.934, 6.28], [1.333, 4.062, 6.521], [6.824, 1.469, 11.457], [1.885, 8.004, 11.634], [6.26, 5.184, 13.192], [3.68, 9.76, 11.246], [9.097, 10.41, 7.497], [1.33, 2.644, 11.512], [2.568, 8.235, 5.537], [2.587, 1.653, 11.107], [8.727, 3.839, 7.165], [10.403, 9.817, 12.081], [6.962, 1.259, 9.839], [7.56, 3.459, 6.076], [8.651, 6.492, 12.044], [10.188, 4.301, 6.528], [6.997, 2.963, 12.016], [1.618, 2.688, 5.687], [0.97, 7.788, 8.889], [1.008, 6.158, 9.057], [9.666, 0.65, 11.542], [4.386, 8.223, 7.613], [0.072, 1.854, 12.147], [6.209, 0.022, 7.532], [9.755, 0.746, 9.928], [0.701, 8.116, 7.355], [10.209, 9.089, 5.336], [0.727, 3.546, 10.276], [3.076, 4.72, 12.081], [6.171, 10.5, 5.902], [0.667, 1.459, 7.792], [8.49, 6.132, 10.469], [4.463, 3.887, 11.978], [4.199, 7.364, 10.175], [5.818, 1.536, 5.441], [7.659, 10.104, 5.327], [1.819, 3.884, 8.043], [4.148, 8.184, 5.991], [5.887, 1.155, 8.642], [1.2, 8.951, 6.051], [4.926, 4.071, 5.888], [9.696, 1.158, 8.383], [5.078, 9.391, 5.401], [8.648, 6.796, 15.043], [6.031, 4.262, 11.899], [1.77, 10.483, 6.062], [5.759, 2.565, 7.851], [1.409, 7.774, 20.91], [4.309, 2.493, 24.249], [0.309, 9.497, 22.661], [2.824, 7.269, 16.943], [8.724, 5.839, 18.327], [5.432, 9.581, 20.524], [6.975, 7.743, 23.146], [1.334, 5.773, 19.04], [4.312, 5.992, 24.248], [3.166, 0.744, 24.671], [9.488, 4.138, 20.434], [5.608, 7.742, 24.618], [5.41, 8.073, 17.582], [0.311, 5.995, 22.66], [5.559, 9.496, 22.662], [6.381, 8.753, 15.1], [0.356, 4.243, 24.615], [8.085, 2.493, 22.857], [8.087, 5.994, 22.855], [2.819, 4.314, 19.288], [6.28, 7.72, 20.896], [0.951, 3.25, 16.351], [3.811, 6.34, 19.307], [5.521, 5.823, 20.527], [6.69, 4.259, 21.084], [1.473, 0.736, 21.036], [8.415, 4.244, 24.668], [0.059, 5.783, 20.586], [5.556, 2.494, 22.662], [3.167, 7.744, 24.67], [6.272, 10.077, 18.802], [9.459, 0.899, 20.494], [0.306, 2.492, 22.658], [9.561, 2.492, 24.245], [3.165, 4.244, 24.673], [7.516, 0.309, 16.896], [5.607, 4.242, 24.618], [9.563, 9.492, 24.249], [6.813, 0.758, 20.95], [9.56, 5.992, 24.246], [0.359, 0.744, 24.618], [4.743, 6.247, 17.209], [1.724, 4.244, 23.145], [2.837, 9.494, 22.858], [2.825, 0.607, 19.515], [5.559, 5.993, 22.661], [6.079, 3.045, 16.513], [4.298, 0.824, 20.853], [4.211, 4.191, 20.7], [8.417, 0.745, 24.673], [4.311, 9.494, 24.247], [6.974, 0.744, 23.147], [0.204, 7.74, 17.695], [0.004, 9.519, 20.524], [6.504, 6.722, 14.427], [0.726, 0.543, 15.855], [2.834, 2.494, 22.86], [2.838, 5.992, 22.858], [5.569, 2.54, 20.491], [5.607, 0.745, 24.62], [1.724, 0.743, 23.143], [2.21, 7.722, 18.851], [1.282, 9.681, 18.999], [8.086, 9.494, 22.865], [1.726, 7.743, 23.144], [2.553, 1.004, 17.434], [8.417, 7.741, 24.672], [0.358, 7.745, 24.617], [6.973, 4.243, 23.144], [1.532, 4.186, 21.04], [7.934, 0.778, 18.987], [0.084, 2.54, 20.609], [4.723, 0.03, 16.45], [9.071, 7.633, 18.334], [3.414, 1.859, 15.032], [7.899, 8.231, 17.158], [6.253, 9.509, 16.731], [9.456, 7.489, 20.284], [1.421, 2.524, 19.012], [2.638, 7.014, 14.762], [8.943, 4.223, 15.896], [2.602, 8.932, 14.451], [3.671, 9.19, 19.541], [10.076, 7.222, 12.312], [7.485, 7.34, 12.713], [7.028, 2.62, 18.98], [0.809, 5.893, 14.989], [3.041, 5.981, 13.064], [3.564, 4.415, 17.297], [4.561, 6.653, 15.14], [7.374, 4.247, 17.497], [2.772, 0.114, 15.504], [4.1, 2.381, 18.905], [0.703, 1.794, 17.182], [9.615, 5.389, 14.731], [6.034, 5.281, 18.634], [6.561, 5.688, 16.228], [4.257, 2.549, 16.766], [9.553, 1.833, 17.935], [8.986, 9.464, 19.097]]}, "structure_after_r2SCAN": {"cell_angstrom": [10.5, 10.5, 30.0], "elements": "Si O Si O O Si Si O Si O O O O Si O Si O O O O Si O Si O O Si Si Si O O O O Si O O Si O O O Si O O O Si O Si O O O O O O O Si Si O O O O O O O Si Si Si O Si O O Si O O O Hf O O O Hf Hf O Hf O O O O O O O O O O Hf O O O Hf O O O Hf O O O O O Hf O O O Hf O Hf O Hf Hf O Hf O O O O O Hf Hf O Hf Hf O O O Hf O Hf Hf O O Hf O O O Hf O Hf Hf O W O O W O O Zr O O O O O O O O O O Zr Zr O W W O O Zr O O", "tags": "0000110001101111111110100001111010101101010011010100110011100000000011001221112122121221222111111121221122212212212212111222111122122112212221111111111111111111111111111111", "positions_angstrom": [[4.75, 7.036, 8.674], [2.42, 5.132, 5.928], [0.911, 1.338, 6.193], [9.968, 1.146, 5.424], [8.159, 0.588, 12.021], [7.352, 5.664, 9.364], [4.015, 5.354, 6.306], [6.361, 6.863, 8.884], [9.177, 10.267, 5.857], [10.363, 8.332, 9.933], [5.335, 1.016, 11.827], [8.077, 5.046, 8.026], [1.992, 3.676, 12.57], [3.998, 0.792, 10.903], [6.418, 4.744, 10.327], [0.342, 8.372, 11.488], [2.877, 4.933, 10.415], [9.185, 4.989, 12.776], [4.445, 0.923, 9.354], [2.283, 8.681, 9.212], [1.619, 4.668, 9.442], [4.184, 5.686, 7.914], [3.079, 8.436, 10.598], [8.884, 2.545, 8.139], [4.571, 6.675, 5.517], [6.017, 2.934, 6.28], [1.333, 4.062, 6.521], [6.873, 1.389, 11.43], [1.912, 7.988, 11.63], [6.395, 5.085, 13.12], [3.696, 9.748, 11.24], [9.097, 10.41, 7.497], [1.362, 2.633, 11.502], [2.568, 8.235, 5.537], [2.612, 1.626, 11.118], [8.727, 3.839, 7.165], [10.449, 9.802, 12.087], [6.988, 1.198, 9.813], [7.56, 3.459, 6.076], [8.754, 6.416, 11.92], [10.188, 4.301, 6.528], [7.085, 2.889, 11.939], [1.618, 2.688, 5.687], [0.97, 7.788, 8.889], [1.052, 6.165, 9.096], [9.709, 0.632, 11.539], [4.386, 8.223, 7.613], [0.106, 1.845, 12.146], [6.209, 0.022, 7.532], [9.791, 0.748, 9.929], [0.701, 8.116, 7.355], [10.209, 9.089, 5.336], [0.751, 3.557, 10.29], [3.19, 4.64, 11.994], [6.171, 10.5, 5.902], [0.667, 1.459, 7.792], [8.576, 6.115, 10.349], [4.557, 3.779, 11.922], [4.202, 7.355, 10.171], [5.818, 1.536, 5.441], [7.659, 10.104, 5.327], [1.819, 3.884, 8.043], [4.148, 8.184, 5.991], [5.887, 1.155, 8.642], [1.2, 8.951, 6.051], [4.926, 4.071, 5.888], [9.696, 1.158, 8.383], [5.078, 9.391, 5.401], [8.848, 6.671, 14.84], [6.12, 4.181, 11.838], [1.77, 10.483, 6.062], [5.759, 2.565, 7.851], [1.624, 7.613, 20.648], [4.507, 2.33, 23.972], [0.507, 9.334, 22.384], [3.032, 7.104, 16.738], [8.965, 5.712, 18.031], [5.649, 9.422, 20.249], [7.173, 7.58, 22.869], [1.555, 5.626, 18.772], [4.51, 5.829, 23.971], [3.364, 0.581, 24.394], [9.71, 3.983, 20.127], [5.806, 7.578, 24.342], [5.607, 7.967, 17.31], [0.509, 5.832, 22.384], [5.758, 9.332, 22.386], [6.54, 8.715, 14.849], [0.554, 4.08, 24.339], [8.283, 2.33, 22.58], [8.286, 5.83, 22.579], [3.032, 4.162, 19.011], [6.497, 7.564, 20.634], [1.176, 3.216, 16.125], [4.031, 6.199, 19.075], [5.733, 5.662, 20.262], [6.898, 4.09, 20.814], [1.698, 0.59, 20.754], [8.614, 4.08, 24.392], [0.269, 5.628, 20.3], [5.755, 2.331, 22.385], [3.366, 7.581, 24.393], [6.516, 9.925, 18.548], [9.682, 0.749, 20.236], [0.504, 2.329, 22.381], [9.759, 2.329, 23.968], [3.363, 4.081, 24.396], [7.741, 0.198, 16.646], [5.805, 4.079, 24.341], [9.762, 9.329, 23.972], [7.029, 0.602, 20.68], [9.758, 5.829, 23.969], [0.557, 0.581, 24.341], [4.971, 6.117, 16.996], [1.922, 4.08, 22.868], [3.036, 9.331, 22.582], [3.051, 0.451, 19.237], [5.758, 5.83, 22.384], [6.338, 2.947, 16.21], [4.512, 0.658, 20.582], [4.424, 4.022, 20.414], [8.616, 0.582, 24.396], [4.509, 9.33, 23.97], [7.172, 0.58, 22.87], [0.42, 7.619, 17.369], [0.22, 9.371, 20.244], [6.682, 6.657, 14.281], [0.94, 0.536, 15.526], [3.033, 2.331, 22.583], [3.036, 5.829, 22.582], [5.781, 2.379, 20.21], [5.806, 0.582, 24.343], [1.922, 0.58, 22.867], [2.435, 7.578, 18.607], [1.507, 9.524, 18.736], [8.284, 9.331, 22.588], [1.924, 7.58, 22.868], [2.722, 0.874, 17.159], [8.615, 7.577, 24.395], [0.556, 7.582, 24.34], [7.171, 4.08, 22.868], [1.736, 4.035, 20.765], [8.169, 0.638, 18.724], [0.306, 2.39, 20.329], [4.935, 0.0, 16.253], [9.296, 7.51, 18.022], [3.66, 1.78, 14.769], [8.098, 8.129, 16.884], [6.448, 9.429, 16.494], [9.69, 7.349, 19.971], [1.652, 2.386, 18.738], [2.814, 6.92, 14.609], [9.151, 4.073, 15.644], [2.844, 8.83, 14.274], [3.902, 9.036, 19.267], [10.145, 7.17, 12.267], [7.572, 7.265, 12.55], [7.231, 2.46, 18.698], [0.989, 5.797, 14.751], [3.222, 5.943, 12.905], [3.824, 4.271, 17.066], [4.753, 6.554, 14.957], [7.619, 4.111, 17.241], [2.976, 0.045, 15.238], [4.332, 2.197, 18.623], [0.92, 1.729, 16.904], [9.803, 5.27, 14.497], [6.277, 5.139, 18.4], [6.789, 5.582, 16.037], [4.545, 2.408, 16.49], [9.775, 1.733, 17.682], [9.23, 9.331, 18.808]]}, "run_times": ["melt and quench of 2 cells with the learned potential PET-MAD, 64 runs (172 atoms): 2,809 to 6,011 s each on 4 vCPUs (AMD EPYC, Intel Xeon).", "r²SCAN relaxation, 128 runs (172 atoms): 131 to 934 s each on 16 vCPUs (AMD EPYC, Intel Xeon).", "HSE06 single point, 4 runs (172 atoms): 763 to 1,164 s each on 16 vCPUs (Intel Xeon)."]}